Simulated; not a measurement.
{"formula": "K2TbPuTe4", "space_group": "P2/m", "property": "relaxed structure and formation energy", "method": {"name": "r²SCAN+rVV10", "program": "our DFT code", "known_error": "On compounds of Pa to Cm in our tests, with or without rVV10, it missed over 50 measured formation enthalpies by 0.07 to 0.08 eV per atom and 147 volumes by 2.2% on average."}, "notes": ["A learned potential took the relaxation's first steps, and DFT finished it. No distortion of lower symmetry was looked for, except any that an order of spins or orbitals brings, so the crystal may be unstable against one.", "The values with spin–orbit coupling rest on a further run, with no atom moved and the spins started along c. All the others leave it out.", "The hull is built from a list of measured and predicted phases of these elements, in the same method. Most of those were relaxed by a learned potential and then loosely by DFT, which in a few left the potential's cell as it was.", "The density takes Pu's mass number as 244.", "A label such as K1 counts that element's sites, in the structure's order.", "Our list of phases has no other structure of this formula, so none was compared.", "Tb is calculated as trivalent, with its 4f electrons held in the core, so their moment and levels are left out. Its PAW file is pslibrary's, regenerated with an added f projector that was set by agreement with VASP.", "Holding 4f in the core leaves false steps in formation energy from one lanthanide to the next. The energy above the hull mostly cancels these steps. A frozen 4f shell overstates the lanthanides' contraction. In our r²SCAN tests against measured cells, insulators' volumes were typically 2% too large with Pr or Nd and 1 to 2% too small with Dy to Tm, against 0.5% too large with Y, La or Lu.", "A partly filled 5f shell has several states in r²SCAN, and a calculation can end in one that is up to 0.1 eV per atom above the lowest, with another gap and another ranking of the magnetic orders.", "The moments on plutonium are the spins alone, without the orbital moment, which opposes the spin and is usually as large or larger. The real moments on plutonium, and their order, may be quite different, or they may vanish. With five 5f electrons plutonium's real moment is about 1 μB at most, and with six it is zero, so a larger spin here doesn't mean a larger real moment.", "Plutonium has no stable isotope, so this crystal is radioactive.", "Its gap is called direct or indirect in the zone of the magnetic cell, which is twice as large as the crystal's primitive cell and folds its bands.", "The formation energy isn't corrected for spin–orbit coupling.", "With moments on an open 5f shell, the gap in r²SCAN+rVV10 was typically one to two thirds of HSE06's in our tests, both without spin–orbit coupling, which may narrow them.", "With spin–orbit coupling a gap in r²SCAN+rVV10 is usually too narrow, so it needn't be nearer the real one than the gap without.", "Its values with spin–orbit coupling are our DFT code's without it, plus the changes that VASP finds in r²SCAN, since our DFT code can't add it with our PAW files that hold 4f electrons in the core.", "r²SCAN+rVV10 can choose the wrong magnetic order, or give one to a crystal that really has none."], "values": {"formation_energy_eV_per_atom": -1.561, "energy_above_hull_meV_per_atom": 0, "band_gap_eV": 0.77, "gap_is_direct": false, "least_direct_gap_eV": 0.92, "density_g_per_cm3": 5.75, "volume_Å3_per_atom": 35.81, "magnetic_order_without_4f_moments": "antiferromagnetic", "kind_of_order_is_decided_in_this_method": true, "net_moment_without_4f_moments_μB_per_formula_unit": 0.0, "band_gap_with_spin_orbit_eV": 0.64, "dimensions_of_bonding": 3, "is_polar": false, "nearest_neighbours_Å": {"Tb–Te": 3.1, "Pu–Te": 3.15, "K–Te": 3.47}, "neighbours": {"K1": "6 Te at 3.47 Å [KTe₆ octahedron, angles 80 to 100°]", "K2": "6 Te (4 at 3.51 and 2 at 3.52 Å) [KTe₆ octahedron, angles 80 to 100°]", "Tb": "6 Te (2 at 3.10 and 4 at 3.11 Å) [TbTe₆ octahedron, angles 87 to 93°]", "Pu": "6 Te (4 at 3.15 and 2 at 3.16 Å) [PuTe₆ octahedron, angles 86 to 94°]", "Te1": "2 Tb at 3.11 Å, 1 Pu at 3.16 Å and 3 K (1 at 3.47 and 2 at 3.51 Å)", "Te2": "1 Tb at 3.10 Å, 2 Pu at 3.15 Å and 3 K (2 at 3.47 and 1 at 3.52 Å)"}, "lowest_mixture_of_other_formulas": [{"formula": "KPuTe2", "space_group": "R-3m", "share_of_atoms": 0.5, "formation_energy_eV_per_atom": -1.457, "structure_is_from": "Alexandria"}, {"formula": "KTbTe2", "space_group": "R-3m", "share_of_atoms": 0.5, "formation_energy_eV_per_atom": -1.663, "structure_is_by_analogy": true}], "energy_above_that_mixture_meV_per_atom": -1}, "structure": {"cell": {"a": 7.871, "b": 4.513, "c": 8.475, "beta": 107.89}, "sites": [["K", "1a", 0, 0, 0], ["K", "1e", 0.5, 0.5, 0], ["Tb", "1f", 0, 0.5, 0.5], ["Pu", "1g", 0.5, 0, 0.5], ["Te", "2m", 0.2329, 0, 0.7127], ["Te", "2n", 0.2572, 0.5, 0.2861]], "relaxed_in": "r²SCAN+rVV10", "before_relaxation": {"source": "a calculated one from the Alexandria database", "space_group": "P2/m", "cell": {"a": 7.885, "b": 4.546, "c": 8.619, "beta": 107.77}, "sites": [["K", "1a", 0, 0, 0], ["K", "1e", 0.5, 0.5, 0], ["Tb", "1f", 0, 0.5, 0.5], ["Pu", "1g", 0.5, 0, 0.5], ["Te", "2m", 0.2331, 0, 0.7097], ["Te", "2n", 0.2614, 0.5, 0.2912]]}}, "notes_on_the_results": {"notes": ["Through its 6 Te, Tb shares edges with 2 Tb and 4 Pu. Through its 6 Te, Pu shares edges with 4 Tb and 2 Pu. That count leaves out K.", "The formation energy is relative to bcc K, hcp Tb (taken without spin, though weak 5d moments would lower that metal by about 20 meV per atom in r²SCAN with 4f frozen), distorted δ-Pu (not its usual form, antiferromagnetic in r²SCAN+rVV10, unlike the real metal) and trigonal Te.", "In VASP's r²SCAN, the gap with spin–orbit coupling is 0.68 eV, against 0.81 eV without it. Its band edges weren't searched for again with spin–orbit coupling, so its gap with that may be too wide."]}, "run_times": {"relaxation_and_ground_state": ["The learned potential PET-OMat, first guess at the structure, which DFT may not use (8 atoms): 12 s on 4 vCPUs (AMD EPYC).", "Our DFT code, r²SCAN+rVV10 single point, 9 runs (8 atoms, spin-polarised): from 17 s (60 k-points, light settings) to 1.8 min (32 k-points) on 4 vCPUs, summing to 4.7 min.", "Our DFT code, r²SCAN+rVV10 single point, 11 runs (spin-polarised): from 18 s (16 atoms, 24 k-points, light settings) to 4.1 min (32 atoms, 15 k-points, light settings) on 16 vCPUs, summing to 9.3 min.", "Our DFT code, r²SCAN+rVV10 relaxation, 5 runs (spin-polarised): from 87 s (8 atoms, 140 k-points, 3 steps) to 5.2 min (16 atoms, 36 k-points, 6 steps) on 16 vCPUs (Intel Xeon), summing to 17 min.", "Our DFT code, r²SCAN+rVV10 single point with band energies, 3 runs (16 atoms, 4×4×4 k-mesh, spin-polarised): from 70 s (bands at 35 k-points) to 2.8 min (bands at 77 k-points) on 16 vCPUs, summing to 5.8 min."]}}